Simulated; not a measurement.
{"formula": "Mg2SeS", "space_group": "P3m1", "property": "dielectric response", "method": {"name": "r²SCAN perturbation theory, at 0 K", "program": "dft", "known_error": "In our tests against measurements, in r²SCAN, electronic permittivities of main-group and closed-shell compounds were typically 4% too high (65 crystals), and static ones under 20 were 4% off (85, mostly measured at room temperature)."}, "notes": ["The indices and the reflectance, at normal incidence, hold well below the gap and above the vibrations, and the polarisability is by Clausius and Mossotti's relation. A single permittivity is a mean over directions, and the single index and the reflectance follow from the mean electronic permittivity. The principal indices are listed lowest first, and the birefringence is their spread.", "Tensors have x along a and y in the plane of a and b, and a Born tensor is that of the atom at its site's listed position, with a row for each direction of the field. An element's sites are numbered in the structure's order.", "The listed frequencies are harmonic, at Γ and transverse, with each degenerate set given once. Stability away from Γ wasn't calculated.", "The static permittivity is for a cell that keeps its shape, so it leaves out any part from a piezoelectric strain.", "The remaining notes are on the crystal's structure and ground state.", "The gap in r²SCAN is typically 20 to 30% too narrow, by our tests."], "values": {"static_permittivity": 6.59, "electronic_permittivity": 4.01, "ionic_permittivity": 2.58, "refractive_index": 2.0, "principal_refractive_indices": [1.995, 1.995, 2.016], "birefringence": 0.021, "reflectance_below_the_gap": 0.111, "electronic_polarisability_Å3_per_formula_unit": 11.7, "static_permittivity_tensor": [[6.4, 0, 0], [0, 6.4, 0], [0, 0, 6.98]], "electronic_permittivity_tensor": [[3.98, 0, 0], [0, 3.98, 0], [0, 0, 4.06]], "born_charges_e": [{"site": "Mg1", "mean": 1.96, "tensor": [[1.9, 0, 0], [0, 1.9, 0], [0, 0, 2.09]]}, {"site": "Mg2", "mean": 1.85, "tensor": [[1.86, 0, 0], [0, 1.86, 0], [0, 0, 1.84]]}, {"site": "Se", "mean": -1.84, "tensor": [[-1.82, 0, 0], [0, -1.82, 0], [0, 0, -1.88]]}, {"site": "S", "mean": -1.97, "tensor": [[-1.93, 0, 0], [0, -1.93, 0], [0, 0, -2.05]]}], "infrared_active_frequencies_cm-1": [76, 216, 280, 288, 315, 334], "permittivity_that_each_adds": [0.01, 0.09, 0.58, 0.52, 1.08, 0.3], "other_optical_frequencies_cm-1": [], "highest_polar_longitudinal_frequency_cm-1": 396}, "structure": {"cell": {"a": 4.123, "c": 6.64}, "sites": [["Mg", "1a", 0, 0, 0], ["Mg", "1b", "1/3", "2/3", 0.4769], ["Se", "1a", 0, 0, 0.6111], ["S", "1b", "1/3", "2/3", 0.1073]], "relaxed_in": "r²SCAN", "starting_structure": "a calculated one from the Open Quantum Materials Database"}, "ground_state": {"method": "r²SCAN", "program": "dft", "energy_above_hull_meV_per_atom": 21, "magnetic_order": "none"}, "notes_on_the_results": {"notes": ["Of the 2.58 that the ions add to the mean permittivity, 1.08 comes from the vibration at 315 cm⁻¹ (kinetic energy 56% Mg and 44% S), 0.58 from that at 280 cm⁻¹ (81% Mg and 15% S) and 0.52 from that at 288 cm⁻¹ (77% Mg and 22% Se). The polar vibrations' mean frequency, weighted by what each adds and taken over inverse squares, is 296 cm⁻¹. That leaves out those under 216 cm⁻¹, which together add only 0.01.", "The lowest optical vibration's kinetic energy is 37% Mg, 35% S and 28% Se, and the highest one's 68% Mg and 32% S."]}, "run_times": {"this_property": ["r²SCAN DFPT Γ-point phonons, permittivity and Born charges with their ground state (4 atoms, 144 k-points, further k-points of its own for the field's response): 18 s on 4 vCPUs (AMD EPYC)."]}}